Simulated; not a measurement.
{"property": "adsorption energy", "adsorbate": "SiF4", "adsorbate_name": "silicon tetrafluoride", "adsorbate_formula": "F4Si", "surface": "W(110), with half a layer of O in threefold hollows (2×1)", "series": ["Adsorption of the compounds SiX4 on W(110), with half a layer of O in threefold hollows (2×1), changing the ligands", "Adsorption of the compounds MF4 on W(110), with half a layer of O in threefold hollows (2×1), changing the central atom M", "Adsorption of SiF4 on metals with adsorbed O, changing the metal, with its usual cover of O"], "definition": "The energy of the slab with one adsorbate, less those of the relaxed clean slab and the free adsorbate, so that a negative one means binding. It has no zero-point, thermal or spin–orbit term.", "method": "Plane-wave PAW DFT, with a dipole correction and Gaussian smearing of 0.2 eV, extrapolated to none. r²SCAN+rVV10 relaxed the slabs at a cutoff of 570 eV with a Γ-centred 3×3 mesh. rev-vdW-DF2 and vdW-DF2 each relaxed the lowest structure and its references again, with no search of its own (so a looser form may be lower in it) and with the slab scaled to its own lattice, at 510 eV (570 for vdW-DF2). The free adsorbate is in a box, at Γ with 0.01 eV of smearing. The DFT code's cutoffs are the middle of a smooth edge, and its single points have its search for lower electronic states. The slab's runs have no spin.", "slab": "The slab was cut from the bulk crystal, with 4 atomic layers. The lowest 2 are held at the bulk's places. Its cell has 64 W and 8 O, and one adsorbate on one side, which is 0.88 per nm².", "search": "The learned potential PET-MAD with D3 and another learned potential proposed poses from 208 starts and 48 further moves. DFT took a few steps in 10 trials, and went on to relax 4. The search was for the whole molecule, and didn't look for its reactions, whose products may lie much lower. Starts were put in contact, so a barrier may lie between the gas and a structure here.", "known_errors": "This sort of face wasn't checked against measurements. On others r²SCAN+rVV10 mostly bound small adsorbates too strongly, with mean errors of 23% for atoms, radicals and CO on bare metals, 31% for other molecules there and 41% on bare conducting compounds. Against the RPA on its own structures, on Cu, Ru, Mo and TiN, r²SCAN+rVV10 bound molecules more strongly by 0.42 eV on average (44%, in 38 cases), and atoms and radicals by 0.45 eV (12%, in 17). rev-vdW-DF2 did so by 21% and 13%. In 70 random cases, two searches that were at least as thorough as this one differed by over 0.05 eV in five (by up to 1.2 eV, or about 50%), and in a sixth only one of them found a minimum with the molecule whole. So a lower structure is missed in a few per cent or more. In 25 cases, 1.3 to 2 times the area moved the energy by 0.02 eV on average (1%), and 0.19 at most. On ten metallic faces two more held layers moved CO's and O's energies by 0.06 eV on average (2%), and by 0.13 at most.", "adsorption_energy_eV": {"r²SCAN+rVV10": -0.38, "rev-vdW-DF2": -0.26, "vdW-DF2": -0.3}, "agreement": "The 3 functionals agree on the sign. They span 0.12 eV, or 32% of r²SCAN+rVV10's value.", "in_r²SCAN+rVV10": {"geometry": {"about": "A bond here is a distance within 0.4 Å of the sum of two covalent radii, or 0.3 Å with H.", "binding": "No atom of it is within bonding distance of the surface, and it has no ordinary hydrogen bond.", "pair_that_comes_nearest_to_a_bond_ang": {"adsorbate Si to surface O": 2.88}, "height_of_its_lowest_F_over_the_outermost_O_ang": 2.05, "its_most_changed_bonds_free_and_adsorbed_ang": {"Si–F": [[1.559, 1.566], [1.559, 1.562], [1.559, 1.562], [1.559, 1.559]]}, "largest_move_in_the_slab_but_for_H_ang": {"O": 0.01}, "shortest_distance_to_its_periodic_images_ang": 8.56}, "parts_of_the_energy_eV": {"straining_the_slab": 0.0, "straining_the_adsorbate": 0.02, "joining_the_two_in_those_shapes": -0.4}, "rVV10's_term_within_the_whole_eV": -0.23, "bader_charges_e": {"net_on_the_adsorbate's_atoms": -0.03}, "dipole_of_the_free_adsorbate_debye": 0.0, "work_function_clean_and_covered_eV": [5.13, 5.21], "vibrations": {"about": "Harmonic and unscaled. The slab is fixed. Modes against the surface are rough, and those under 100 cm⁻¹ aren't listed.", "free_per_cm": [1028, 1026, 1025, 790, 381, 380, 380, 260, 259], "adsorbed_per_cm": [1022, 1010, 1001, 781, 381, 376, 367, 266, 262], "change_of_zero_point_energy_on_adsorption_eV": 0.01}, "other_relaxed_structures": [{"binding": "1 of its F is bonded to 1 W of the surface; its Si is bonded to 1 O of the surface.", "closest_bonds": ["adsorbate F (which had bonds to 1 Si) to surface W (which had 1 O among its neighbours), 2.09 Å", "adsorbate Si (which had bonds to 4 F) to surface O (which had bonds to 3 W), 1.72 Å"], "energy_from_the_same_zero_eV": -0.28}], "structure": {"about": "In Å, from the slab's nearest atom, with z along the outward normal.", "cell_ang": [[10.951, 0.0, 0.0], [-3.65, 10.325, 0.0], [0.0, 0.0, 25.0]], "adsorbate": ["Si -0.19 -0.56 2.82", "F -0.66 0.92 2.64", "F -0.28 -0.92 4.34", "F -1.15 -1.53 2.05", "F 1.29 -0.73 2.38"], "nearest_atoms_of_the_slab": ["O 0.00 0.00 0.00", "O 0.91 -2.59 0.00", "O -0.91 2.58 0.00", "W -1.44 -0.83 -1.20", "W 1.42 -0.94 -1.14", "W -0.52 -3.41 -1.20", "W 0.50 1.65 -1.14", "O -4.57 -2.59 0.00", "W -3.15 -3.52 -1.14", "W -2.35 1.75 -1.19"]}}, "as_the_other_functionals_relaxed_it": {"rev-vdW-DF2": {"lattice_longer_by_percent": 0.3, "distance_from_its_Si_to_O_ang": 3.05}, "vdW-DF2": {"lattice_longer_by_percent": 2.7, "distance_from_its_Si_to_O_ang": 3.09}}, "orbital_levels_from_the_vacuum_eV": {"about": "An empty level within 1.2 eV of the vacuum is left out.", "r²SCAN+rVV10": {"free_adsorbate": {"highest_filled": -11.15}}}, "runs_below": "They are those on the slab with its adsorbate, and any that ran out of memory. The references' had like inputs, and are left out with their warnings. The first steps were stopped after six on purpose, which the DFT code can call a failure.", "run_times": ["relaxations with a learned potential, and not DFT (77 atoms): 18 s on one shared H100.", "search for poses with the learned potential PET-MAD-S 1.6.0 and D3 (77 atoms): 760 s on 16 vCPUs (AMD EPYC).", "r²SCAN+rVV10 first steps from several poses in the DFT code, 3 runs (77 atoms): 1,345 to 2,276 s each on 8 vCPUs (AMD EPYC, Intel Xeon).", "r²SCAN+rVV10 relaxation, 4 runs (77 atoms): 211 to 319 s each on 8 vCPUs (AMD EPYC, Intel Xeon).", "r²SCAN+rVV10 forces at displaced structures, for vibrations, in the DFT code (77 atoms): 6,599 s on 8 vCPUs (Intel Xeon).", "run in the DFT code that needed more memory, 2 runs: 485 to 560 s each on 8 vCPUs (AMD EPYC).", "r²SCAN+rVV10 single point (77 atoms): 428 s on 16 vCPUs (Intel Xeon).", "r²SCAN+rVV10 single point, 3 runs (77 atoms): 483 to 906 s each on 8 vCPUs (AMD EPYC, Intel Xeon).", "rev-vdW-DF2 relaxation (77 atoms): 537 s on 8 vCPUs (AMD EPYC).", "rev-vdW-DF2 single point (77 atoms): 100 s on 8 vCPUs (AMD EPYC).", "vdW-DF2 relaxation (77 atoms): 607 s on 8 vCPUs (AMD EPYC).", "vdW-DF2 single point (77 atoms): 154 s on 8 vCPUs (Intel Xeon)."]}